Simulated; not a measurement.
{"formula": "C8H5N4NaO4", "space_group": "P-1", "property": "electric field gradients and quadrupole couplings", "method": {"name": "r²SCAN+rVV10", "program": "dft", "known_error": "In our tests on 74 crystals, 83 quadrupole couplings of various elements lay typically 10% from the measured ones, and within 25% four times in five, though small ones can be far off."}, "notes": ["The gradients are for atoms at rest. Vzz is the tensor's principal value of largest size. A coupling is the size of eQVzz/h, for the isotope's tabulated quadrupole moment Q (Stone, IAEA, INDC(NDS)-0833, 2021). A site's number counts its element's sites in the structure's order.", "Our tests had no ²H, and no ¹⁴N in a molecule. Where water or a CH₃, NH₃ or NH₄ group turns, a measured coupling is an average, and can be far smaller.", "The remaining notes are on the crystal's structure and ground state.", "The gap in r²SCAN+rVV10 is typically 20 to 30% too narrow, by our tests."], "caution": "Some of these results are doubtful; see the notes after them.", "structure": {"cell": {"a": 3.554, "b": 10.098, "c": 14.516, "alpha": 71.74, "beta": 96.14, "gamma": 88.71}, "sites": [["Na", "1a", 0, 0, 0], ["Na", "1b", 0, 0, 0.5], ["C", "2i", 0.0672, 0.273, 0.2834], ["C", "2i", -0.0442, 0.4638, 0.7737], ["C", "2i", 0.1323, 0.4042, 0.2196], ["C", "2i", 0.1358, 0.6412, 0.1329], ["C", "2i", 0.1075, 0.4224, 0.7021], ["C", "2i", 0.2844, 0.4224, 0.1283], ["C", "2i", 0.1929, 0.2808, 0.7129], ["C", "2i", 0.2019, 0.5213, 0.6161], ["O", "2i", 0.0825, 0.7672, 0.1076], ["O", "2i", 0.394, 0.3337, 0.0935], ["O", "2i", 0.5123, 0.1198, 0.5456], ["O", "2i", 0.5295, 0.0511, 0.0966], ["N", "2i", 0.0029, 0.1646, 0.3346], ["N", "2i", 0.2861, 0.5655, 0.0806], ["N", "2i", 0.2796, 0.1668, 0.7192], ["N", "2i", 0.2878, 0.6025, 0.5468], ["H", "2i", 0.3849, 0.6086, 0.014], ["H", "2i", 0.4871, 0.1398, 0.1078], ["H", "2i", 0.5005, 0.105, 0.6144], ["H", "2i", 0.5463, 0.2192, 0.5182], ["H", "2i", 0.5793, 0.9834, 0.1618]], "relaxed_in": "r²SCAN+rVV10", "starting_structure": "a calculated one from the Materials Cloud three-dimensional crystals database, as copied in the data set Massive Atomic Diversity"}, "values": {"sites": {"Na1": {"Vzz_1e21_V_per_m2": 0.62, "asymmetry": 0.75, "Vzz_axis": "at 18° to its shortest bond (to O)", "isotope": "23Na", "quadrupole_coupling_size_MHz": 1.56, "highest_NQR_line_MHz": 0.848}, "Na2": {"Vzz_1e21_V_per_m2": 0.79, "asymmetry": 0.88, "Vzz_axis": "at 72° to its shortest bond (to O)", "isotope": "23Na", "quadrupole_coupling_size_MHz": 1.99, "highest_NQR_line_MHz": 1.12}, "C1": {"Vzz_1e21_V_per_m2": -3.29, "asymmetry": 0.05}, "C2": {"Vzz_1e21_V_per_m2": 2.66, "asymmetry": 0.32}, "C3": {"Vzz_1e21_V_per_m2": -1.39, "asymmetry": 0.99}, "C4": {"Vzz_1e21_V_per_m2": 3.4, "asymmetry": 0.49}, "C5": {"Vzz_1e21_V_per_m2": -1.8, "asymmetry": 0.91}, "C6": {"Vzz_1e21_V_per_m2": 3.15, "asymmetry": 0.78}, "C7": {"Vzz_1e21_V_per_m2": -3.36, "asymmetry": 0.15}, "C8": {"Vzz_1e21_V_per_m2": -3.17, "asymmetry": 0.04}, "O1": {"Vzz_1e21_V_per_m2": -15.7, "asymmetry": 0.03, "isotope": "17O", "quadrupole_coupling_size_MHz": 9.75, "highest_NQR_line_MHz": 2.92}, "O2": {"Vzz_1e21_V_per_m2": -13.6, "asymmetry": 0.42, "isotope": "17O", "quadrupole_coupling_size_MHz": 8.42, "highest_NQR_line_MHz": 2.44}, "O3": {"Vzz_1e21_V_per_m2": -14.4, "asymmetry": 0.83, "isotope": "17O", "quadrupole_coupling_size_MHz": 8.92, "highest_NQR_line_MHz": 2.43}, "O4": {"Vzz_1e21_V_per_m2": -14.3, "asymmetry": 0.78, "isotope": "17O", "quadrupole_coupling_size_MHz": 8.87, "highest_NQR_line_MHz": 2.43}, "N1": {"Vzz_1e21_V_per_m2": -7.68, "asymmetry": 0.37, "isotope": "14N", "quadrupole_coupling_size_MHz": 3.8, "highest_NQR_line_MHz": 3.2}, "N2": {"Vzz_1e21_V_per_m2": -6.19, "asymmetry": 0.25, "isotope": "14N", "quadrupole_coupling_size_MHz": 3.06, "highest_NQR_line_MHz": 2.48}, "N3": {"Vzz_1e21_V_per_m2": -6.89, "asymmetry": 0.33, "isotope": "14N", "quadrupole_coupling_size_MHz": 3.41, "highest_NQR_line_MHz": 2.83}, "N4": {"Vzz_1e21_V_per_m2": -7.34, "asymmetry": 0.35, "isotope": "14N", "quadrupole_coupling_size_MHz": 3.63, "highest_NQR_line_MHz": 3.04}, "H1": {"Vzz_1e21_V_per_m2": 2.68, "asymmetry": 0.19, "isotope": "2H", "quadrupole_coupling_size_MHz": 0.185, "highest_NQR_line_MHz": 0.148}, "H2": {"Vzz_1e21_V_per_m2": 3.95, "asymmetry": 0.12, "isotope": "2H", "quadrupole_coupling_size_MHz": 0.273, "highest_NQR_line_MHz": 0.213}, "H3": {"Vzz_1e21_V_per_m2": 4.11, "asymmetry": 0.12, "isotope": "2H", "quadrupole_coupling_size_MHz": 0.284, "highest_NQR_line_MHz": 0.222}, "H4": {"Vzz_1e21_V_per_m2": 3.77, "asymmetry": 0.13, "isotope": "2H", "quadrupole_coupling_size_MHz": 0.261, "highest_NQR_line_MHz": 0.204}, "H5": {"Vzz_1e21_V_per_m2": 3.78, "asymmetry": 0.13, "isotope": "2H", "quadrupole_coupling_size_MHz": 0.261, "highest_NQR_line_MHz": 0.204}}}, "ground_state": {"method": "r²SCAN+rVV10", "program": "dft", "energy_above_hull_meV_per_atom": 246, "magnetic_order": "none"}, "notes_on_the_results": {"notes": ["Where the asymmetry is near 1, Vzz's sign and axis say little.", "The remaining notes are on the crystal's structure and ground state.", "The crystal's relaxation moved far from the starting structure."]}, "run_times": {"this_property": ["r²SCAN+rVV10 single point with electric field gradients (44 atoms, 108 k-points): 23 s on 16 vCPUs (AMD EPYC)."]}}